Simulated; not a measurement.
{"formula": "Sc0.233Ca0.767S", "space_group": "Fm-3m", "property": "random alloy", "of": {"alloy": "Sc1-xCaxS", "x": 0.767}, "method": {"name": "r²SCAN on a special quasirandom cell of 60 atoms, at 0 K and without the entropy of mixing", "program": "The DFT code, and icet 4.0 for the arrangement", "known_error": "We have no test on such alloys, and in our tests on eight alloys of two metals, the mixing energy missed the measured or fitted one by 17 meV per atom on average, and by 48 in Cu–Au."}, "notes": ["Sc and Ca differ by an odd number of valence electrons. The cell has no spin and no defect to compensate that, where a real alloy may trap or compensate its carriers.", "Neither end member was found to have moments, and the cell was calculated without spin.", "The distances are means over each shared site's 6 nearest atoms.", "The formation energy is relative to fcc Ca, hcp Sc (ferromagnetic in r²SCAN, unlike the real metal; the moments lower that metal by about 40 meV per Sc atom) and orthorhombic S₈."], "structure": {"cell": {"a": 5.566}, "sites": [[{"Sc": 0.233, "Ca": 0.767}, "4a", 0, 0, 0], ["S", "4b", 0.5, 0.5, 0.5]], "relaxed_in": "r²SCAN", "starting_structure": "one between the relaxed ScS and CaS, both begun in the structure of ScS, which is a calculated one from the Materials Project"}, "values": {"mixing_energy_meV_per_atom": 44.5, "interaction_parameter_eV_per_shared_site": 0.498, "formation_energy_eV_per_atom": -2.334, "density_g_per_cm3": 2.82, "volume_Å3_per_atom": 21.55, "volume_above_vegards_law_percent": -0.9, "mean_nearest_neighbour_distances_Å": {"Sc–S": 2.7, "Ca–S": 2.81}}, "ground_state": {"method": "r²SCAN", "program": "dft", "energy_above_hull_meV_per_atom": 48}, "notes_on_the_results": {"notes": ["The cell has no gap in r²SCAN, so HSE06 wasn't run.", "Among measured and predicted phases the hull is of CaS (Fm-3m) and ScS (P6_3/mmc), and lies 3 meV per atom below the end members in this structure, from which the mixing energy is taken.", "The mixing energy takes the end members on the cell's own k-points, and would be 44.4 meV per atom with them on their usual meshes. In our tests on small cells of metals, the k-points left errors of up to 4 meV per atom in the mixing energy.", "The structure is the supercell's average, in ScS's symmetry, and the atoms lie up to 0.16 Å from its sites. A learned potential took the relaxation's first steps, and DFT finished it."]}, "run_times": {"this_property": ["r²SCAN single point, 4 runs (2 atoms): from 3 s (12×12×12 k-mesh, spin-polarised, light settings) to 4 s (6×6×6 k-mesh, spin-polarised) on 4 vCPUs (AMD EPYC), summing to 13 s.", "r²SCAN relaxation, 2 runs (2 atoms, 4 steps): 4 s (14×14×14 k-mesh) and 5 s (18×18×18 k-mesh) on 4 vCPUs (AMD EPYC).", "r²SCAN single point with band energies (2 atoms, 11×11×11 k-mesh, bands at 199 k-points): 4 s on 4 vCPUs (AMD EPYC).", "The learned potential PET-MAD, first guess at the structure, which DFT may not use (2 atoms): 18 s on 4 vCPUs (AMD EPYC).", "r²SCAN single point, 5 runs (2 atoms): from 3 s (9×9×9 k-mesh) to 12 s (2,880 k-points) on 4 vCPUs (AMD EPYC), summing to 36 s.", "r²SCAN single point (60 atoms, 96 k-points): 2.7 min on 16 vCPUs (AMD EPYC).", "r²SCAN relaxation, 3 runs (2 atoms): from 5 s (5×5×5 k-mesh, 2 steps) to 6 s (6×6×6 k-mesh, 5 steps) on 4 vCPUs (AMD EPYC), summing to 17 s.", "r²SCAN relaxation (60 atoms, 36 k-points, 4 steps): 2.0 min on 16 vCPUs (AMD EPYC).", "r²SCAN single point with band energies, 2 runs (2 atoms, 6×6×6 k-mesh): 3 s (bands at 52 k-points) and 4 s (bands at 5 k-points) on 4 vCPUs (AMD EPYC).", "The learned potential PET-MAD, relaxations of the shaken end members, with the choice of their supercell (60 atoms): 23 s on 4 vCPUs (Intel Xeon).", "icet and the learned potential PET-MAD, search for a special quasirandom structure, and its relaxation to start DFT from (60 atoms): 36 s on 4 vCPUs (Intel Xeon).", "Together these used 85 vCPU-minutes.", "Its runs, timed or not, include those on its pure end members."]}}